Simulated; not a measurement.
{"material": "amorphous SiO₂/largely crystalline HfO₂ with an oxide layer of 50% Ge and 50% Y", "family": "dipole layers between amorphous silica and largely crystalline hafnia", "design": {"dopant": "Y", "codopant": "Ge", "share": 50}, "added_cations_1e14_per_cm2": {"Ge": 3.63, "Y": 3.63}, "method": "Learned potentials made this structure. NEP89 quenched the two films, and PET-MAD relaxed them, and then, with every mass set to 25 u, melted the middle of the stack at 5000 K, held it at 3200 K for 4.5 ps, cooled it to 1400 K in 9 ps and then to 100 K, and relaxed it. r²SCAN at 500 eV (PAW, Γ point, dipole correction) then relaxed it for up to 12 steps, towards 0.12 eV/Å. Atoms tagged 0 stayed where the potentials put them, and those tagged 2 moved as one body. The undoped stacks' and crystalline oxides' values were calculated beforehand in the DFT code, with the same PAW files. A threshold shift is the vacuum step of a blank, which is the same stack with a layer of HfO₂, less this stack's.", "check_against_measurements": "This method missed its check: for six elements, differences between mean shifts were 0.32 V off, where 0.25 was allowed and predicting no change gives 0.44. That supports a large change's direction, and not its size. The other quantities are unchecked. No measured shift was compared for Ge. Measured with Y alone, in other stacks: −0.14 V for 0.1 nm of its oxide, and −0.22 V for 0.7 nm (Zheng et al., IEEE Transactions on Electron Devices, 2022).", "limits": "There is no silicon channel, gate metal or fixed charge, and the layer was put at the interface by hand. The potentials have no explicit long-range electrostatics. PET-MAD's energies favour large dipoles more than r²SCAN's do, so it probably exaggerates differences between layers. The slab's free faces can set its gap. The melt's height is fixed by an assumed volume for each oxide, which the added thickness mostly repeats.", "note": "This is one small glass. Its step scatters from glass to glass by 0.6 to 1.2 V, depending on the layer, so only the mean of many is a prediction. A state's shares are as the DFT code divides it among the atoms, and another division would give other shares.", "zero_of_the_shifts": "The blank only adds HfO₂ to HfO₂, which should shift nothing, yet its vacuum step lies 0.26 ± 0.05 V from that of the stack with no layer, for an unknown cause. So the zero of these shifts is unsure by about that much, and those from the blank were mostly more negative than the measured ones. This layer's mean shift is negative from the blank and positive from the stack with no layer, so the calculation doesn't show which way it moves a threshold.", "threshold_shift_of_all_cells_V": {"mean": -0.162, "standard_error": 0.073, "cells": 127, "mean_from_the_stack_with_no_layer": 0.098}, "r2SCAN": {"vacuum_step_hafnia_less_silica_eV": -0.935, "slab_gap_eV": 3.472, "highest_filled_state_shares": {"O": 0.95, "Si": 0.0, "Hf": 0.04, "Ge": 0.0, "Y": 0.01}, "lowest_empty_state_shares": {"O": 0.58, "Si": 0.04, "Hf": 0.01, "Ge": 0.34, "Y": 0.03}, "threshold_shift_V": -0.842, "largest_force_left_eV_per_angstrom": 0.317, "dopants": {"Ge": {"effective_coordination_number": 3.72, "oxygen_bond_angstrom": 1.748, "share_of_its_oxygens_on_Si": 0.31, "share_of_its_oxygens_on_Hf": 0.31}, "Y": {"effective_coordination_number": 5.72, "oxygen_bond_angstrom": 2.291, "share_of_its_oxygens_on_Si": 0.57, "share_of_its_oxygens_on_Hf": 0.48}}, "Si_O_Si_bridges": 41, "oxygens_on_one_Si": 15, "O_O_bonds": 0}, "structure_from_the_learned_potentials": {"cell_angstrom": [10.5, 10.5, 30.0], "elements": "O O Si O Si Si Si O O O O Si O O O O O O O Si O Si O Si O Si Si O O Si O Si O O O O O Si O O Si O Si Si O O Si O O O O Si Si O O O Si O Si O O O O O O O O Si O Si Si O O O O O Hf O O Hf Hf Hf O O Hf O O O O O Hf O O Hf Hf Hf Hf O O O O O Hf O Hf O O O Hf O O O O O O O Hf Hf Hf Hf Hf O Hf Hf O O O O O O Hf O O Hf O O O Hf O O Hf O O O O Ge O Y Ge O Y O O O Ge O Y O Y O O O O Ge O O", "tags": "1010111001001001011010101001001001000011101110100000010011100111011000101121211111112112222112121211112112212112222211111121211111112111122111111111111111111111111111", "positions_angstrom": [[3.902, 1.457, 10.375], [4.858, 1.587, 7.965], [5.076, 6.966, 9.86], [4.294, 5.002, 7.043], [10.038, 1.343, 11.033], [9.994, 2.472, 13.642], [3.714, 8.635, 13.75], [9.667, 4.363, 6.447], [8.791, 8.791, 8.591], [1.059, 1.644, 10.733], [9.619, 6.216, 8.111], [8.195, 3.984, 7.068], [4.489, 6.105, 11.096], [8.882, 0.385, 5.496], [7.023, 5.058, 6.712], [8.978, 2.482, 10.727], [2.601, 3.229, 6.231], [4.711, 1.981, 12.662], [2.793, 4.762, 12.561], [2.325, 1.642, 6.332], [10.053, 8.325, 13.266], [7.65, 1.052, 6.342], [2.713, 9.901, 13.93], [9.894, 7.629, 8.847], [1.498, 9.551, 11.462], [5.708, 5.776, 7.3], [1.197, 8.036, 6.571], [0.159, 5.278, 12.339], [0.794, 8.129, 8.169], [0.125, 5.529, 7.017], [5.93, 8.196, 10.523], [8.999, 10.402, 8.596], [2.305, 1.253, 7.935], [6.167, 6.746, 16.745], [0.942, 1.291, 5.59], [7.701, 0.554, 7.894], [5.988, 5.991, 8.887], [3.509, 1.893, 8.842], [6.132, 0.27, 11.115], [8.258, 6.193, 13.192], [3.977, 5.889, 12.623], [0.524, 9.231, 5.719], [6.154, 9.268, 11.743], [5.381, 1.705, 11.215], [3.136, 7.24, 13.095], [8.339, 3.732, 8.665], [1.341, 4.578, 13.234], [3.242, 3.494, 8.852], [4.696, 9.592, 7.408], [5.389, 7.23, 6.638], [7.774, 2.646, 6.289], [4.857, 0.524, 6.707], [4.173, 8.086, 7.316], [8.19, 4.864, 10.999], [3.883, 7.493, 8.809], [3.593, 0.827, 5.723], [7.87, 3.494, 10.202], [7.088, 1.241, 14.695], [9.015, 5.059, 12.402], [1.544, 5.079, 7.677], [6.196, 0.616, 5.808], [6.371, 2.844, 10.541], [10.183, 6.814, 19.124], [10.087, 7.487, 10.476], [0.556, 6.672, 5.95], [9.398, 0.092, 10.182], [1.064, 2.935, 13.191], [10.387, 0.167, 6.076], [2.803, 8.039, 6.455], [2.924, 4.26, 7.446], [7.015, 8.198, 16.922], [10.269, 0.291, 7.686], [4.98, 2.801, 21.26], [8.404, 1.137, 21.691], [6.017, 4.561, 22.68], [6.937, 3.84, 15.886], [1.742, 6.307, 23.657], [5.01, 6.392, 20.906], [1.231, 5.712, 17.438], [1.945, 6.131, 19.417], [10.411, 7.259, 16.996], [10.432, 4.187, 16.36], [1.306, 4.978, 14.804], [8.418, 7.982, 21.689], [9.427, 1.058, 23.435], [0.626, 4.449, 19.985], [9.018, 4.195, 17.8], [6.015, 1.06, 22.687], [8.213, 2.808, 23.782], [3.072, 8.059, 23.618], [6.905, 6.313, 22.062], [7.572, 9.108, 12.503], [6.687, 9.791, 16.723], [1.742, 9.804, 23.661], [3.804, 8.113, 21.702], [6.905, 2.809, 22.062], [1.923, 2.782, 19.67], [8.211, 6.303, 23.777], [9.114, 10.003, 15.115], [7.547, 9.839, 20.168], [10.033, 2.543, 15.238], [4.102, 9.794, 17.588], [9.429, 4.559, 23.422], [5.588, 1.886, 16.936], [7.106, 3.031, 17.797], [3.068, 1.056, 23.608], [10.49, 2.8, 22.719], [7.46, 7.945, 15.124], [6.905, 9.81, 22.065], [8.416, 4.581, 21.713], [2.574, 6.283, 21.786], [8.21, 9.804, 23.788], [10.49, 6.306, 22.721], [10.489, 9.804, 22.73], [6.014, 8.06, 22.689], [0.702, 4.554, 24.495], [3.988, 4.553, 21.765], [4.023, 1.034, 21.836], [4.819, 0.869, 18.481], [9.173, 4.783, 19.748], [5.544, 6.297, 18.755], [6.543, 8.098, 18.627], [9.427, 8.059, 23.431], [8.459, 8.123, 19.575], [3.07, 4.56, 23.607], [8.63, 8.165, 17.437], [2.468, 9.819, 21.815], [2.365, 8.089, 19.968], [3.536, 2.496, 18.309], [9.504, 5.963, 15.875], [2.708, 9.77, 16.228], [4.937, 9.79, 21.174], [0.702, 1.059, 24.504], [8.737, 0.932, 19.606], [7.6, 6.231, 20.018], [9.942, 9.59, 19.619], [3.126, 4.553, 19.912], [1.741, 2.806, 23.655], [0.701, 8.053, 24.502], [3.724, 4.024, 15.862], [1.426, 9.994, 19.686], [6.539, 1.422, 19.273], [1.461, 10.089, 17.765], [2.507, 2.798, 21.748], [4.94, 9.116, 12.802], [8.48, 8.805, 13.973], [1.513, 8.008, 16.095], [2.392, 1.016, 12.286], [7.852, 0.423, 15.999], [9.914, 1.113, 12.706], [7.044, 5.759, 14.9], [3.008, 1.328, 15.71], [8.914, 3.61, 13.202], [6.054, 4.439, 18.662], [2.884, 2.762, 16.702], [5.072, 5.523, 13.746], [5.431, 2.576, 14.864], [3.098, 0.898, 19.954], [3.037, 6.243, 15.983], [1.302, 3.084, 17.463], [0.402, 1.433, 19.834], [8.48, 1.268, 17.458], [4.018, 8.245, 15.295], [0.19, 8.553, 11.694], [3.631, 6.447, 18.145], [8.271, 2.968, 19.831]]}, "structure_after_r2SCAN": {"cell_angstrom": [10.5, 10.5, 30.0], "elements": "O O Si O Si Si Si O O O O Si O O O O O O O Si O Si O Si O Si Si O O Si O Si O O O O O Si O O Si O Si Si O O Si O O O O Si Si O O O Si O Si O O O O O O O O Si O Si Si O O O O O Hf O O Hf Hf Hf O O Hf O O O O O Hf O O Hf Hf Hf Hf O O O O O Hf O Hf O O O Hf O O O O O O O Hf Hf Hf Hf Hf O Hf Hf O O O O O O Hf O O Hf O O O Hf O O Hf O O O O Ge O Y Ge O Y O O O Ge O Y O Y O O O O Ge O O", "tags": "1010111001001001011010101001001001000011101110100000010011100111011000101121211111112112222112121211112112212112222211111121211111112111122111111111111111111111111111", "positions_angstrom": [[3.872, 1.425, 10.346], [4.858, 1.587, 7.965], [5.087, 6.981, 9.83], [4.294, 5.002, 7.043], [9.984, 1.397, 11.036], [9.887, 2.598, 13.578], [3.875, 8.576, 13.717], [9.667, 4.363, 6.447], [8.791, 8.791, 8.591], [1.015, 1.656, 10.746], [9.619, 6.216, 8.111], [8.195, 3.984, 7.068], [4.507, 6.119, 11.05], [8.882, 0.385, 5.496], [7.023, 5.058, 6.712], [8.948, 2.558, 10.73], [2.601, 3.229, 6.231], [4.632, 1.997, 12.581], [2.798, 4.714, 12.436], [2.325, 1.642, 6.332], [10.142, 8.474, 13.2], [7.65, 1.052, 6.342], [2.817, 9.802, 13.691], [9.894, 7.629, 8.847], [1.554, 9.579, 11.335], [5.708, 5.776, 7.3], [1.197, 8.036, 6.571], [0.186, 5.296, 12.035], [0.794, 8.129, 8.169], [0.125, 5.529, 7.017], [5.949, 8.228, 10.41], [8.999, 10.402, 8.596], [2.305, 1.253, 7.935], [6.089, 6.723, 16.45], [0.942, 1.291, 5.59], [7.701, 0.554, 7.894], [5.988, 5.991, 8.887], [3.509, 1.893, 8.842], [6.088, 0.277, 11.073], [8.382, 6.433, 12.979], [4.092, 5.708, 12.552], [0.524, 9.231, 5.719], [6.22, 9.265, 11.64], [5.342, 1.702, 11.165], [3.408, 7.037, 13.276], [8.339, 3.732, 8.665], [1.299, 4.609, 13.027], [3.242, 3.494, 8.852], [4.696, 9.592, 7.408], [5.389, 7.23, 6.638], [7.774, 2.646, 6.289], [4.857, 0.524, 6.707], [4.173, 8.086, 7.316], [8.086, 4.944, 10.913], [3.883, 7.493, 8.809], [3.593, 0.827, 5.723], [7.818, 3.528, 10.183], [6.999, 1.339, 14.405], [9.042, 5.217, 12.212], [1.544, 5.079, 7.677], [6.196, 0.616, 5.808], [6.327, 2.858, 10.51], [9.964, 6.917, 18.858], [10.095, 7.499, 10.459], [0.556, 6.672, 5.95], [9.362, 0.144, 10.172], [0.968, 2.993, 13.098], [10.387, 0.167, 6.076], [2.803, 8.039, 6.455], [2.924, 4.26, 7.446], [6.815, 8.258, 16.62], [10.269, 0.291, 7.686], [4.668, 2.834, 20.932], [8.111, 1.214, 21.35], [5.706, 4.592, 22.331], [6.943, 3.908, 15.66], [1.431, 6.338, 23.308], [4.733, 6.422, 20.576], [1.048, 5.948, 17.146], [1.763, 6.181, 19.12], [10.359, 7.627, 16.752], [10.257, 4.48, 16.126], [1.146, 5.112, 14.551], [8.092, 8.03, 21.37], [9.116, 1.09, 23.086], [0.427, 4.518, 19.656], [8.793, 4.452, 17.492], [5.704, 1.092, 22.339], [7.902, 2.839, 23.433], [2.761, 8.09, 23.27], [6.594, 6.344, 21.713], [7.701, 9.152, 12.254], [6.41, 9.846, 16.404], [1.431, 9.836, 23.312], [3.546, 8.143, 21.376], [6.595, 2.841, 21.714], [1.718, 2.832, 19.292], [7.9, 6.334, 23.428], [8.979, 9.997, 14.955], [7.284, 9.896, 19.83], [9.882, 2.71, 15.161], [3.64, 9.979, 17.424], [9.118, 4.59, 23.073], [5.45, 1.963, 16.636], [7.014, 3.096, 17.545], [2.757, 1.088, 23.259], [10.18, 2.832, 22.37], [7.256, 8.027, 14.833], [6.594, 9.842, 21.716], [8.097, 4.571, 21.346], [2.275, 6.304, 21.438], [7.9, 9.836, 23.439], [10.179, 6.337, 22.372], [10.178, 9.836, 22.381], [5.704, 8.092, 22.34], [0.391, 4.585, 24.146], [3.696, 4.58, 21.44], [3.715, 1.075, 21.504], [4.659, 0.988, 18.165], [8.995, 4.905, 19.442], [5.373, 6.319, 18.43], [6.295, 8.159, 18.295], [9.116, 8.09, 23.082], [8.224, 8.185, 19.264], [2.759, 4.592, 23.258], [8.428, 8.316, 17.159], [2.154, 9.855, 21.459], [2.212, 8.123, 19.657], [3.288, 2.482, 17.88], [9.383, 6.27, 15.647], [2.439, 9.716, 15.929], [4.641, 9.828, 20.842], [0.391, 1.09, 24.155], [8.567, 0.967, 19.303], [7.335, 6.306, 19.7], [9.745, 9.628, 19.49], [2.924, 4.568, 19.555], [1.43, 2.837, 23.306], [0.39, 8.084, 24.153], [3.487, 3.953, 15.441], [1.216, 9.978, 19.344], [6.326, 1.611, 19.103], [0.937, 9.462, 17.41], [2.206, 2.838, 21.41], [5.128, 8.963, 12.786], [8.471, 8.762, 13.78], [1.408, 7.954, 15.477], [2.365, 1.054, 12.304], [7.648, 0.439, 15.71], [9.779, 1.215, 12.693], [7.186, 5.801, 14.704], [2.393, 1.263, 15.392], [8.892, 3.838, 13.135], [5.887, 4.457, 18.388], [2.573, 2.754, 16.294], [5.275, 5.124, 13.474], [5.412, 2.828, 14.585], [2.849, 0.961, 19.614], [2.862, 6.279, 15.694], [1.125, 3.32, 17.18], [0.242, 1.422, 19.353], [8.245, 1.244, 17.201], [4.01, 8.347, 15.313], [0.219, 8.634, 11.605], [3.463, 6.47, 17.84], [8.304, 3.001, 19.365]]}, "run_times": ["melt and quench of 2 cells with the learned potential PET-MAD, 64 runs (166 atoms): 2,985 to 5,822 s each on 4 vCPUs (AMD EPYC, Intel Xeon).", "r²SCAN relaxation, 128 runs (166 atoms): 103 to 894 s each on 16 vCPUs (AMD EPYC, Intel Xeon).", "HSE06 single point, 4 runs (166 atoms): 470 to 863 s each on 16 vCPUs (AMD EPYC, Intel Xeon)."]}